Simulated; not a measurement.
{"formula": "C7H7LaN2O8", "space_group": "P-1", "property": "spin–orbit splittings at the band edges", "method": {"name": "r²SCAN with spin–orbit coupling", "program": "dft", "known_error": "In our tests on 11 semiconductors with no atom heavier than tellurium, r²SCAN's split-off energies were typically 5% under the measured ones (in Carrier and Wei, arXiv:cond-mat/0403409), while its gaps are usually too narrow, and its spin splittings have had only one test against measurement (Sakano et al., arXiv:1205.3005)."}, "notes": ["The bands, and so the gap, were made self-consistent with spin–orbit coupling, with no atom moved.", "The crystal has an inversion, which with time reversal keeps every level twofold, so no band's spins are split.", "Coordinates of k are in the reciprocal axes of the conventional cell.", "The remaining notes are on the crystal's structure and ground state.", "The gap in r²SCAN+rVV10 is typically 20 to 30% too narrow, by our tests."], "structure": {"cell": {"a": 7.861, "b": 8.631, "c": 8.721, "alpha": 115.24, "beta": 99.72, "gamma": 97.32}, "sites": [["La", "2i", 0.1624, 0.4206, 0.1781], ["C", "2i", 0.0716, 0.9938, 0.07], ["C", "2i", 0.1127, 0.3463, 0.7526], ["C", "2i", 0.2298, 0.2216, 0.7465], ["C", "2i", 0.2436, 0.09, 0.5899], ["C", "2i", 0.4194, 0.1288, 0.8985], ["C", "2i", 0.4324, -0.0043, 0.7414], ["C", "2i", 0.4412, 0.5263, 0.5659], ["O", "2i", 0.0119, 0.3264, 0.6159], ["O", "2i", 0.0547, 0.8492, 0.0749], ["O", "2i", 0.078, 0.7057, 0.7104], ["O", "2i", 0.1172, 0.4672, 0.9031], ["O", "2i", 0.1921, 0.1275, 0.1672], ["O", "2i", 0.2851, 0.529, 0.5049], ["O", "2i", 0.2968, 0.7315, 0.2505], ["O", "2i", 0.4913, 0.4375, 0.2794], ["N", "2i", 0.3155, 0.2388, 0.9009], ["N", "2i", 0.3431, 0.9755, 0.588], ["H", "2i", 0.0229, 0.7182, 0.6084], ["H", "2i", 0.1614, 0.6338, 0.6626], ["H", "2i", 0.1728, 0.076, 0.4648], ["H", "2i", 0.2243, 0.7801, 0.187], ["H", "2i", 0.3213, 0.817, 0.3769], ["H", "2i", 0.4938, 0.1483, 0.0242], ["H", "2i", 0.4816, 0.0936, 0.2596]], "relaxed_in": "r²SCAN+rVV10", "starting_structure": "a measured one from the Crystallography Open Database"}, "values": {"r²SCAN_gap_without_the_coupling_eV": 3.15, "r²SCAN_gap_with_the_coupling_eV": 3.15, "valence_top_at": "zone-boundary point k = (0.5, −0.5, 0)", "conduction_bottom_at": "zone-boundary point k = (0, 0.5, −0.5)", "valence_spin_splitting_meV": 0, "valence_spin_splitting_coefficient_α_eV_Å": 0, "conduction_spin_splitting_meV": 0, "conduction_spin_splitting_coefficient_α_eV_Å": 0}, "ground_state": {"method": "r²SCAN+rVV10", "program": "dft", "energy_above_hull_meV_per_atom": 149, "magnetic_order": "none"}, "notes_on_the_results": {"notes": ["Without the coupling, neither edge is a threefold level that lies clear of the other bands, so no split-off energy is given."]}, "run_times": {"this_property": ["r²SCAN single point, 2 runs (50 atoms): 10 s (3×3×3 k-mesh) and 31 s (96 k-points) on 16 vCPUs (AMD EPYC).", "r²SCAN single point with band energies, 2 runs (50 atoms, 3×3×3 k-mesh): 21 s (bands at 52 k-points) and 30 s (bands at 93 k-points) on 16 vCPUs (AMD EPYC).", "r²SCAN+SOC single point with band energies (50 atoms, 3×3×3 k-mesh, with a search for the band edges over many further k-points): 47 s on 16 vCPUs (Intel Xeon).", "Together these used 37 vCPU-minutes."]}}